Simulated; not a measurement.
{"material": "amorphous SiO₂/largely crystalline HfO₂ with an oxide layer of 75% Sn and 25% Ag", "family": "dipole layers between amorphous silica and largely crystalline hafnia", "design": {"dopant": "Sn", "codopant": "Ag", "share": 25}, "added_cations_1e14_per_cm2": {"Ag": 1.81, "Sn": 5.44}, "method": "Learned potentials made this structure. NEP89 quenched the two films, and PET-MAD relaxed them, and then, with every mass set to 25 u, melted the middle of the stack at 5000 K, held it at 3200 K for 4.5 ps, cooled it to 1400 K in 9 ps and then to 100 K, and relaxed it. r²SCAN at 500 eV (PAW, Γ point, dipole correction) then relaxed it for up to 12 steps, towards 0.12 eV/Å. Atoms tagged 0 stayed where the potentials put them, and those tagged 2 moved as one body. The undoped stacks' and crystalline oxides' values were calculated beforehand in the DFT code, with the same PAW files. A threshold shift is the vacuum step of a blank, which is the same stack with a layer of HfO₂, less this stack's.", "check_against_measurements": "This method missed its check: for six elements, differences between mean shifts were 0.32 V off, where 0.25 was allowed and predicting no change gives 0.44. That supports a large change's direction, and not its size. The other quantities are unchecked. No measured shift was compared for Ag. No measured shift was compared for Sn.", "limits": "There is no silicon channel, gate metal or fixed charge, and the layer was put at the interface by hand. The potentials have no explicit long-range electrostatics. PET-MAD's energies favour large dipoles more than r²SCAN's do, so it probably exaggerates differences between layers. The slab's free faces can set its gap. The melt's height is fixed by an assumed volume for each oxide, which the added thickness mostly repeats.", "note": "This is one small glass. Its step scatters from glass to glass by 0.6 to 1.2 V, depending on the layer, so only the mean of many is a prediction. A state's shares are as the DFT code divides it among the atoms, and another division would give other shares.", "zero_of_the_shifts": "The blank only adds HfO₂ to HfO₂, which should shift nothing, yet its vacuum step lies 0.26 ± 0.05 V from that of the stack with no layer, for an unknown cause. So the zero of these shifts is unsure by about that much, and those from the blank were mostly more negative than the measured ones. This layer's mean shift is negative from the blank and positive from the stack with no layer, so the calculation doesn't show which way it moves a threshold.", "threshold_shift_of_all_cells_V": {"mean": -0.268, "standard_error": 0.071, "cells": 116, "mean_from_the_stack_with_no_layer": 0.018}, "r2SCAN": {"vacuum_step_hafnia_less_silica_eV": -0.7, "slab_gap_eV": 2.462, "highest_filled_state_shares": {"Si": 0.0, "O": 0.96, "Hf": 0.04, "Sn": 0.0, "Ag": 0.0}, "lowest_empty_state_shares": {"Si": 0.05, "O": 0.58, "Hf": 0.03, "Sn": 0.26, "Ag": 0.08}, "threshold_shift_V": -1.232, "largest_force_left_eV_per_angstrom": 0.112, "dopants": {"Ag": {"effective_coordination_number": 3.63, "oxygen_bond_angstrom": 2.368, "share_of_its_oxygens_on_Si": 0.88, "share_of_its_oxygens_on_Hf": 0.25}, "Sn": {"effective_coordination_number": 4.58, "oxygen_bond_angstrom": 1.99, "share_of_its_oxygens_on_Si": 0.56, "share_of_its_oxygens_on_Hf": 0.44}}, "Si_O_Si_bridges": 38, "oxygens_on_one_Si": 21, "O_O_bonds": 0}, "structure_from_the_learned_potentials": {"cell_angstrom": [10.5, 10.5, 29.0], "elements": "Si O O O O Si Si O O O Si O Si O O Si Si O Si Si O O O O O O O Si O O Si O O O O O O O Si O Si Si O O Si O Si O O O O Si O O O O Si O O O Si O O Si O O Si O O Si Si Si O Hf Hf O O O O O O O O Hf O Hf O O O O O Hf O Hf O Hf O O O O O Hf Hf O O Hf Hf O O O O O Hf Hf O O O O Hf Hf O O O O Hf Hf O O O O Hf Hf O O Hf Hf O Hf Hf O O O Hf O Sn O Ag O Ag O O O O O O O Sn O Sn Sn O Sn O Sn O", "tags": "000001011011011100101010101100101100001101100101011011011110000110100100221222121111112221212121122121112212111222111122122112111222222112212211111111111111111111111", "positions_angstrom": [[2.89, 8.423, 5.758], [7.888, 6.806, 6.106], [8.286, 2.009, 7.084], [9.665, 8.575, 5.61], [4.387, 8.602, 5.182], [8.146, 1.167, 18.13], [6.776, 9.222, 8.639], [4.071, 8.478, 11.503], [2.021, 10.133, 11.867], [8.072, 8.752, 7.775], [0.002, 7.132, 17.122], [9.473, 6.062, 10.895], [1.938, 3.24, 6.825], [7.233, 0.109, 9.322], [9.345, 7.514, 13.132], [8.776, 5.07, 9.812], [1.843, 8.073, 8.299], [3.144, 2.26, 6.345], [9.967, 6.193, 12.456], [1.388, 6.0, 6.299], [5.924, 2.645, 10.764], [4.971, 0.527, 5.592], [7.345, 10.312, 14.673], [1.742, 9.541, 5.4], [7.193, 4.959, 10.396], [8.966, 5.626, 8.294], [5.954, 10.449, 11.403], [10.385, 3.376, 13.926], [0.643, 9.047, 7.758], [0.4, 2.81, 6.52], [9.861, 2.074, 10.007], [2.182, 4.626, 6.062], [1.355, 10.019, 15.577], [9.639, 4.794, 13.215], [7.006, 9.18, 5.347], [5.868, 2.868, 6.037], [1.496, 6.551, 7.831], [10.315, 5.756, 6.002], [2.883, 9.307, 10.78], [6.21, 8.292, 9.839], [8.16, 8.385, 6.181], [7.581, 0.312, 10.904], [8.486, 1.616, 10.79], [10.125, 0.452, 6.13], [8.85, 5.644, 6.67], [3.104, 2.409, 10.589], [0.329, 9.528, 6.22], [1.978, 8.256, 9.902], [4.987, 1.571, 8.096], [9.539, 3.641, 9.745], [3.598, 10.251, 9.696], [9.874, 1.693, 7.102], [0.494, 1.792, 11.066], [8.362, 9.724, 11.793], [2.157, 7.042, 5.322], [6.37, 7.912, 12.467], [5.645, 8.713, 11.314], [2.059, 4.845, 10.617], [3.626, 1.619, 13.303], [5.635, 9.435, 7.512], [4.702, 1.822, 6.504], [6.578, 3.609, 8.398], [3.113, 8.473, 7.375], [2.085, 5.095, 12.218], [3.774, 0.798, 19.079], [1.97, 3.516, 8.41], [2.902, 3.818, 9.724], [10.328, 1.296, 8.586], [8.047, 4.34, 6.206], [5.999, 3.972, 9.819], [7.188, 3.207, 6.928], [5.518, 9.542, 5.899], [3.53, 2.044, 21.99], [0.029, 0.574, 23.383], [1.634, 4.685, 16.695], [7.025, 2.043, 21.995], [5.274, 4.531, 23.76], [5.28, 6.972, 23.811], [1.896, 5.737, 19.89], [5.281, 9.78, 23.756], [6.048, 5.455, 14.923], [7.646, 5.786, 18.477], [8.711, 8.344, 20.085], [3.555, 9.446, 19.585], [3.228, 4.066, 18.07], [7.432, 6.272, 16.384], [0.026, 4.572, 21.803], [0.024, 7.295, 21.998], [0.035, 9.823, 21.799], [9.117, 1.405, 16.737], [1.782, 9.778, 23.754], [7.73, 2.613, 15.679], [3.527, 4.572, 21.804], [3.737, 4.98, 19.8], [0.027, 2.046, 21.997], [7.011, 4.154, 19.551], [1.702, 8.916, 20.162], [3.528, 7.293, 22.0], [8.775, 4.531, 23.758], [0.717, 3.276, 17.961], [7.032, 7.291, 21.992], [0.314, 4.5, 19.629], [6.257, 9.474, 16.188], [8.043, 4.408, 16.151], [1.782, 1.719, 23.806], [3.53, 0.573, 23.381], [0.65, 1.22, 16.245], [8.774, 6.976, 23.818], [5.295, 8.57, 20.144], [9.039, 0.639, 19.33], [3.47, 8.515, 17.855], [3.534, 9.818, 21.8], [7.028, 5.825, 23.387], [8.776, 3.161, 22.285], [1.06, 0.622, 18.182], [5.505, 5.936, 19.708], [6.974, 7.861, 15.121], [8.891, 3.74, 20.147], [7.026, 0.576, 23.386], [8.777, 8.411, 22.283], [1.444, 6.948, 16.295], [1.775, 4.528, 23.759], [8.782, 9.784, 23.751], [2.543, 2.072, 16.391], [2.444, 2.141, 18.589], [1.777, 8.409, 22.282], [6.504, 7.895, 17.546], [0.104, 5.721, 17.951], [7.061, 0.093, 17.578], [5.275, 1.724, 23.813], [5.277, 3.163, 22.285], [5.28, 8.409, 22.284], [1.771, 6.97, 23.812], [7.028, 9.821, 21.802], [0.023, 5.824, 23.388], [6.876, 7.501, 19.454], [1.806, 3.132, 20.22], [1.778, 3.161, 22.283], [3.525, 5.823, 23.39], [3.907, 7.819, 14.816], [8.776, 1.724, 23.812], [7.029, 4.569, 21.804], [10.333, 9.608, 19.558], [5.798, 2.381, 15.386], [4.063, 1.588, 15.194], [5.194, 3.415, 20.151], [0.001, 9.246, 11.536], [9.233, 7.033, 16.154], [7.272, 4.635, 13.243], [1.094, 6.35, 12.51], [3.604, 5.38, 12.656], [4.431, 4.422, 9.544], [7.359, 2.6, 18.184], [8.846, 2.682, 14.056], [1.387, 3.732, 12.886], [0.367, 3.8, 15.43], [2.69, 8.672, 16.093], [3.096, 4.732, 15.405], [4.245, 5.94, 14.438], [7.823, 8.729, 13.544], [10.476, 8.506, 17.932], [1.884, 1.65, 12.407], [4.375, 10.222, 15.826], [4.716, 1.289, 10.002], [0.624, 1.748, 14.026]]}, "structure_after_r2SCAN": {"cell_angstrom": [10.5, 10.5, 29.0], "elements": "Si O O O O Si Si O O O Si O Si O O Si Si O Si Si O O O O O O O Si O O Si O O O O O O O Si O Si Si O O Si O Si O O O O Si O O O O Si O O O Si O O Si O O Si O O Si Si Si O Hf Hf O O O O O O O O Hf O Hf O O O O O Hf O Hf O Hf O O O O O Hf Hf O O Hf Hf O O O O O Hf Hf O O O O Hf Hf O O O O Hf Hf O O O O Hf Hf O O Hf Hf O Hf Hf O O O Hf O Sn O Ag O Ag O O O O O O O Sn O Sn Sn O Sn O Sn O", "tags": "000001011011011100101010101100101100001101100101011011011110000110100100221222121111112221212121122121112212111222111122122112111222222112212211111111111111111111111", "positions_angstrom": [[2.89, 8.423, 5.758], [7.888, 6.806, 6.106], [8.286, 2.009, 7.084], [9.665, 8.575, 5.61], [4.387, 8.602, 5.182], [8.496, 0.551, 17.882], [6.776, 9.222, 8.639], [4.099, 8.473, 11.528], [2.073, 10.145, 11.809], [8.072, 8.752, 7.775], [0.515, 6.698, 16.87], [9.57, 5.98, 10.875], [1.938, 3.24, 6.825], [7.249, 0.106, 9.322], [9.458, 7.422, 13.064], [8.8, 5.055, 9.801], [1.843, 8.073, 8.299], [3.144, 2.26, 6.345], [10.07, 6.068, 12.434], [1.388, 6.0, 6.299], [5.965, 2.708, 10.788], [4.971, 0.527, 5.592], [7.274, 10.09, 14.619], [1.742, 9.541, 5.4], [7.215, 5.0, 10.364], [8.966, 5.626, 8.294], [6.044, 10.412, 11.425], [10.591, 3.291, 13.869], [0.643, 9.047, 7.758], [0.4, 2.81, 6.52], [9.878, 2.053, 10.014], [2.182, 4.626, 6.062], [1.638, 9.598, 15.276], [9.759, 4.643, 13.142], [7.006, 9.18, 5.347], [5.868, 2.868, 6.037], [1.496, 6.551, 7.831], [10.315, 5.756, 6.002], [2.941, 9.295, 10.752], [6.211, 8.29, 9.832], [8.16, 8.385, 6.181], [7.664, 0.217, 10.907], [8.531, 1.55, 10.835], [10.125, 0.452, 6.13], [8.85, 5.644, 6.67], [3.163, 2.419, 10.517], [0.329, 9.528, 6.22], [2.039, 8.251, 9.884], [4.987, 1.571, 8.096], [9.478, 3.591, 9.708], [3.705, 10.249, 9.711], [9.874, 1.693, 7.102], [0.544, 1.854, 11.046], [8.462, 9.602, 11.728], [2.157, 7.042, 5.322], [6.399, 7.84, 12.44], [5.675, 8.689, 11.325], [2.121, 4.874, 10.574], [3.871, 1.51, 12.994], [5.635, 9.435, 7.512], [4.702, 1.822, 6.504], [6.578, 3.609, 8.398], [3.113, 8.473, 7.375], [2.223, 5.081, 12.179], [4.246, 0.381, 18.902], [1.97, 3.516, 8.41], [2.941, 3.836, 9.682], [10.328, 1.296, 8.586], [8.047, 4.34, 6.206], [6.019, 4.017, 9.809], [7.188, 3.207, 6.928], [5.518, 9.542, 5.899], [4.078, 1.522, 21.72], [0.577, 0.051, 23.114], [2.155, 4.264, 16.481], [7.573, 1.521, 21.725], [5.822, 4.009, 23.49], [5.828, 6.45, 23.541], [2.47, 5.21, 19.597], [5.829, 9.258, 23.486], [6.574, 5.207, 14.53], [8.268, 5.348, 18.325], [9.288, 7.839, 19.839], [4.114, 9.022, 19.373], [3.779, 3.534, 17.808], [7.904, 5.89, 16.188], [0.574, 4.049, 21.533], [0.572, 6.773, 21.728], [0.583, 9.3, 21.529], [9.435, 0.813, 16.475], [2.33, 9.255, 23.484], [7.955, 2.15, 15.591], [4.075, 4.05, 21.535], [4.302, 4.441, 19.544], [0.575, 1.524, 21.727], [7.56, 3.66, 19.283], [2.267, 8.416, 19.829], [4.076, 6.77, 21.731], [9.323, 4.009, 23.489], [1.177, 2.84, 17.693], [7.58, 6.768, 21.722], [0.828, 4.032, 19.374], [6.283, 8.923, 16.159], [8.191, 3.936, 16.121], [2.33, 1.197, 23.537], [4.078, 0.051, 23.112], [0.972, 0.766, 16.044], [9.322, 6.453, 23.548], [5.808, 8.062, 19.89], [9.454, 0.066, 19.047], [4.281, 8.363, 17.45], [4.082, 9.295, 21.53], [7.576, 5.303, 23.117], [9.324, 2.639, 22.016], [1.518, 0.165, 17.914], [6.055, 5.408, 19.463], [7.392, 7.597, 15.077], [9.42, 3.197, 19.867], [7.574, 0.053, 23.116], [9.325, 7.889, 22.013], [1.996, 6.619, 16.09], [2.323, 4.005, 23.489], [9.33, 9.262, 23.481], [2.825, 1.757, 16.089], [2.926, 1.678, 18.296], [2.325, 7.886, 22.013], [6.887, 7.308, 17.394], [0.68, 5.33, 17.741], [7.32, -0.475, 17.431], [5.823, 1.202, 23.543], [5.825, 2.641, 22.015], [5.828, 7.887, 22.014], [2.319, 6.448, 23.543], [7.576, 9.299, 21.532], [0.571, 5.301, 23.119], [7.422, 6.985, 19.27], [2.306, 2.624, 19.941], [2.326, 2.639, 22.013], [4.073, 5.301, 23.12], [4.527, 7.491, 14.871], [9.324, 1.202, 23.542], [7.577, 4.046, 21.534], [10.852, 9.128, 19.313], [6.05, 2.219, 15.111], [4.362, 1.365, 14.87], [5.753, 2.901, 19.885], [0.172, 9.178, 12.096], [9.737, 6.525, 15.92], [7.381, 3.785, 12.918], [1.193, 6.281, 12.528], [3.753, 5.388, 12.549], [4.461, 4.453, 9.504], [7.769, 2.022, 17.93], [9.125, 2.467, 14.006], [1.577, 3.674, 12.801], [0.683, 3.861, 15.256], [3.086, 8.407, 15.873], [3.635, 4.311, 15.17], [4.718, 5.637, 14.26], [7.9, 8.606, 13.47], [10.955, 8.095, 17.641], [2.042, 1.656, 12.28], [4.555, 10.002, 15.491], [4.806, 1.298, 10.02], [0.9, 1.645, 13.967]]}, "run_times": ["melt and quench of 2 cells with the learned potential PET-MAD, 64 runs (165 atoms): 2,189 to 5,012 s each on 4 vCPUs (AMD EPYC, Intel Xeon).", "r²SCAN relaxation, 127 runs (165 atoms): 136 to 1,533 s each on 16 vCPUs (AMD EPYC, Intel Xeon).", "HSE06 single point, 4 runs (165 atoms): 758 to 1,166 s each on 16 vCPUs (Intel Xeon)."]}